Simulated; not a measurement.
{"formula": "Ca5Cu2Sn5", "space_group": "Immm", "property": "electric field gradients and quadrupole couplings", "method": {"name": "r²SCAN", "program": "dft", "known_error": "In our tests on 74 crystals, 83 quadrupole couplings of various elements lay typically 10% from the measured ones, and within 25% four times in five, though small ones can be far off."}, "notes": ["The gradients are for atoms at rest. Vzz is the tensor's principal value of largest size. A coupling is the size of eQVzz/h, for the isotope's tabulated quadrupole moment Q (Stone, IAEA, INDC(NDS)-0833, 2021). A site's number counts its element's sites in the structure's order.", "Spin–orbit coupling is left out, which can move the gradients at and beside Sn. In our tests it moved some heavy elements' by next to nothing, and Bi's in Bi₂Se₃ by over half."], "caution": "Some of these results are doubtful; see the notes after them.", "structure": {"cell": {"a": 4.742, "b": 9.986, "c": 12.946}, "sites": [["Ca", "2a", 0, 0, 0], ["Ca", "8l", 0, 0.3117, 0.1463], ["Cu", "4j", 0.5, 0, 0.1576], ["Sn", "2c", 0.5, 0.5, 0], ["Sn", "4h", 0, 0.3088, 0.5], ["Sn", "4i", 0, 0, 0.2542]], "relaxed_in": "r²SCAN", "starting_structure": "a calculated one from the Alexandria database"}, "values": {"sites": {"Ca1": {"Vzz_1e21_V_per_m2": 1.59, "asymmetry": 0.72, "isotope": "43Ca", "quadrupole_coupling_size_MHz": 1.57, "highest_NQR_line_MHz": 0.318}, "Ca2": {"Vzz_1e21_V_per_m2": -1.87, "asymmetry": 0.92, "isotope": "43Ca", "quadrupole_coupling_size_MHz": 1.84, "highest_NQR_line_MHz": 0.359}, "Cu": {"Vzz_1e21_V_per_m2": -1.27, "asymmetry": 0.14, "Vzz_axis": "along a", "isotope": "63Cu", "quadrupole_coupling_size_MHz": 6.73, "highest_NQR_line_MHz": 3.38}, "Sn1": {"Vzz_1e21_V_per_m2": -17.5, "asymmetry": 0.0}, "Sn2": {"Vzz_1e21_V_per_m2": -22.9, "asymmetry": 0.56}, "Sn3": {"Vzz_1e21_V_per_m2": 17.6, "asymmetry": 0.16}}}, "ground_state": {"method": "r²SCAN", "program": "dft", "energy_above_hull_meV_per_atom": 72, "magnetic_order": "none"}, "notes_on_the_results": {"notes": ["By Löwdin's projections, Cu's d orbitals hold 9.75 electrons, and dxy + dx²−y² − (dxz + dyz)/2 − dz² is +0.01, with z along the axis of Vzz. These counts move charge from anions to cations, so they compare only between sites with like neighbours, and to about 0.03 electron. A positive imbalance makes Vzz more positive, but uneven p orbitals, which aren't counted, often outweigh it.", "At Ca1, Ca2, Sn1, Sn2 and Sn3, a coarser mesh of k-points may change the gradient by up to a quarter, or by 0.04 × 10²¹ V/m² where it is small.", "Where the asymmetry is near 1, Vzz's sign and axis say little.", "The remaining notes are on the crystal's structure and ground state.", "The crystal's relaxation began in space group C2/m with 12 atoms in the primitive cell, and ended within 0.03 Å of the higher symmetry of space group Immm."]}, "run_times": {"this_property": ["r²SCAN single point with electric field gradients, 2 runs (12 atoms): 7 s (288 k-points) and 27 s (640 k-points) on 16 vCPUs.", "r²SCAN single point (12 atoms, 288 k-points): 24 s on 16 vCPUs (Intel Xeon).", "Together these used 15 vCPU-minutes."]}}